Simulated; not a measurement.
{"formula": "Zr2TiAs2", "space_group": "P4/mbm", "property": "relaxed structure and formation energy", "method": {"name": "r²SCAN", "program": "dft", "known_error": "On compounds other than oxides and halides in our tests, it missed measured formation enthalpies by 0.06 eV per atom and volumes by 1.6% on average. Its competing phases and elements may have used any of our builds. Put on one zero, their energies agreed within 0.13 meV per atom in nine of ten, but about one magnetic run in fifty ended in another state."}, "notes": ["A learned potential took the relaxation's first steps, and DFT finished it. No distortion of lower symmetry was looked for, except any that an order of spins or orbitals brings, so the crystal may be unstable against one.", "The hull is built from a list of measured and predicted phases of these elements, in the same method. Most of those were relaxed by a learned potential and then loosely by DFT, which in a few left the potential's cell as it was.", "In our tests the cohesive energies of 22 transition metals missed by 0.4 eV per atom on average, and a compound carries its elements' errors in proportion.", "The states at the Fermi level are averaged over about 0.1 eV.", "Our list of phases has no other structure of this formula, so none was compared."], "structure": {"cell": {"a": 7.013, "c": 3.731}, "sites": [["Zr", "4g", 0.1594, 0.6594, 0], ["Ti", "2b", 0, 0, 0.5], ["As", "4h", 0.3538, 0.8538, 0.5]], "relaxed_in": "r²SCAN", "before_relaxation": {"source": "a calculated one from the Alexandria database", "space_group": "P4/mbm", "cell": {"a": 7.026, "c": 3.75}, "sites": [["Zr", "4g", 0.1605, 0.6605, 0], ["Ti", "2b", 0, 0, 0.5], ["As", "4h", 0.3551, 0.8551, 0.5]]}}, "values": {"formation_energy_eV_per_atom": -1.083, "energy_above_hull_meV_per_atom": 109, "cohesive_energy_eV_per_atom": 5.44, "band_gap_eV": 0.0, "states_at_fermi_level_per_eV_per_atom": 0.36, "unenhanced_sommerfeld_coefficient_mJ_per_K2_per_mol_of_atoms": 0.85, "density_g_per_cm3": 6.88, "volume_Å3_per_atom": 18.35, "magnetic_order": "none", "dimensions_of_bonding": 3, "is_polar": false, "nearest_neighbours_Å": {"Ti–As": 2.68, "Zr–As": 2.68}, "neighbours": {"Zr": "6 As (2 at 2.68 and 4 at 2.84 Å), 7 Zr (1 at 3.16 and 6 at 3.73 Å) and 4 Ti at 3.23 Å [distorted ZrAs₆ trigonal prism]", "Ti": "4 As at 2.68 Å and 8 Zr at 3.23 Å", "As": "6 Zr (2 at 2.68 and 4 at 2.84 Å), 2 Ti at 2.68 Å and 1 As at 2.90 Å"}, "shortest_distances_of_other_pairs_Å": {"Ti–Ti": 3.73}, "lowest_mixture_of_other_formulas": [{"formula": "ZrTiAs", "space_group": "I4/mmm", "share_of_atoms": 0.6, "formation_energy_eV_per_atom": -1.1, "structure_is_from": "the Materials Project"}, {"formula": "ZrAs", "space_group": "P6_3/mmc", "share_of_atoms": 0.4, "formation_energy_eV_per_atom": -1.332, "structure_is_from": "the Materials Project"}], "energy_above_that_mixture_meV_per_atom": 109}, "notes_on_the_results": {"notes": ["Through its 6 As, Zr shares faces with 3 Zr, edges with 6 Zr and 4 Ti, and corners with 8 Zr (Zr–As–Zr 145°) and 4 Ti. Through its 4 As, Ti shares edges with 8 Zr, and corners with 8 Zr and 4 Ti (Ti–As–Ti 135°).", "The formation energy is relative to ω-Zr (lower in r²SCAN than its usual form), ω-Ti (lower in r²SCAN than its usual form) and black As (not its usual form).", "No lower state came from starting with parallel or opposed spins."]}, "run_times": {"relaxation_and_ground_state": ["The learned potential PET-MAD, first guess at the structure, which DFT may not use (10 atoms): 19 s on 4 vCPUs (AMD EPYC).", "r²SCAN single point, 8 runs (10 atoms): from 14 s (180 k-points, light settings) to 25 s (180 k-points, spin-polarised, light settings) on 4 vCPUs (Intel Xeon), summing to 2.7 min.", "r²SCAN single point, 4 runs (20 atoms, spin-polarised, light settings): from 7 s to 24 s (both of those: 96 k-points) on 16 vCPUs, summing to 71 s.", "r²SCAN relaxation (10 atoms, 192 k-points, 5 steps): 27 s on 4 vCPUs (Intel Xeon).", "r²SCAN single point with band energies (10 atoms, 224 k-points, bands at 138 k-points): 8 s on 16 vCPUs (Intel Xeon).", "Together these used 35 vCPU-minutes."]}}